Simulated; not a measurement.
{"molecule": "GaMe2(OMe)", "what": "The cross section and rate for the ionisation of methoxodimethylgallium by electrons, with its polarisability, in the gas", "formula": "C3H9GaO", "ligands": {"Me": "methyl", "OMe": "methoxo"}, "about": "Each species is calculated as one molecule in vacuum, in its lowest form found. Molecules are chosen to fill series, and some have never been made.", "series": ["The ions of MMe2(OMe), in the gas", "The ions of Ga(OMe)X2, in the gas", "The ions of GaMe2X, in the gas", "The ions of GaMeₙ(OMe), in the gas", "The ions of GaMe₃₋ₙ(OMe)ₙ, in the gas"], "method": {"structure": "The lowest form found of the neutral, a singlet, from starts that the learned potential OrbMol-v2 proposed. It was relaxed in ωB97X-D3(BJ), in PySCF.", "cross_section": "The binary-encounter-Bethe (BEB) model of Kim and Rudd (Phys. Rev. A 50, 3954), a formula with no fitted constant, on the binding and kinetic energies of Hartree–Fock orbitals from PySCF 2.15.1. Those are in def2-TZVP. The level with the largest share (91%) of the orbital that ωB97X-D3(BJ)'s ion lacks is moved to ωB97M-V's vertical ionisation energy, as is any that lies above that, and the others keep Hartree–Fock's energies, which are often too deep. The rates depend strongly on those levels, so they're rougher than the peak. It's the total over all the ions that a collision gives, but leaves out excitation followed by autoionisation. Orbitals of like energies are listed together. Atoms beyond Ne have that basis uncontracted, and SBKJC core potentials, after Huo and Kim (Chem. Phys. Lett. 319, 576). Ionisation from those cores is left out.", "on_G₀W₀'s_levels": "The same sum, on ωB97X-D3(BJ)'s orbitals in that basis, with their binding energies from PySCF's G₀W₀ (density-fitted, by analytic continuation), and with no level moved. Each estimates a band of the photoelectron spectrum, without spin–orbit coupling, though beyond about 20 eV a real band often breaks up into satellites. Levels that DFT puts deeper than 40 eV only keep DFT's energies, and are marked so. A level's make-up is Löwdin's, in the free atoms' orbitals.", "dipole_and_polarisability": "ωB97M-V without its VV10 term, in PySCF, with all electrons in x2c-TZVPPall and diffuse functions. The polarisability is the electronic part alone, from the dipole in small static fields."}, "checks_against_measurements": ["On 13 measured peak cross sections of main-group molecules (etchants, CO2 and halides of Si, Ga, Ge and Sn), BEB on Hartree–Fock's levels is off by a mean of 1.54 Å² (20.6%), and it misses the limits that were set beforehand (20% in values, 50% in their differences, and 85% of those with the right sign). Its mean signed error is -9.8%, and its largest is 3.71 Å². Its differences between related molecules are 38% off, and 10 of the 11 that are clearly not zero have the right sign. On those 13, BEB on G₀W₀'s levels is off by 22.7%, and misses the limits too. On 7 more (alcohols, oxides of nitrogen and C2H2), which are too few to judge, the two are off by 12.5% and 20.6%, or 16.1% and 19.5% with a rough value for SiMe4.", "The rates, and the cross sections away from the peak, aren't checked.", "On 240 measured photoelectron bands up to 20 eV, of 50 small closed-shell molecules with no metal (matched in order), G₀W₀ is off by a mean of 0.24 eV (1.6%) and at most 1.0 eV, which passes the limit of 3% that was set beforehand. On 58 measured first bands of closed shells, many with heavy atoms, G₀W₀ is off by a mean of 0.15 eV (1.3%) and at most 0.5 eV, which passes the limit of 3% that was set beforehand. Radicals' aren't checked.", "On 16 measured polarisabilities (of hydrides, halides, three metallocenes and OsO4), ωB97M-V is off by a mean of 0.31 Å³ (3.6%), which passes the limit of 6% that was set beforehand, as do its trends. It had no case like this one, so this counts as unchecked."], "vertical_ionisation_energy_eV": {"ωB97M-V": 9.7, "PBE0-D3(BJ)": 9.4, "r²SCAN-D4": 9.18, "B2GP-PLYP-D3(BJ)": 9.82, "CCSD(T)": 9.89}, "Hartree–Fock_orbitals_[binding_eV,kinetic_eV,electrons]": [[10.7, 38.5, 2], [11.3, 52.5, 2, "moved to the ionisation energy"], [11.5, 49.8, 2], [13.4, 36.1, 2], [14.8, 26.3, 6], [15.0, 25.8, 2], [15.8, 41.6, 2], [16.1, 33.5, 2], [17.1, 39.6, 2], [24.0, 46.4, 2], [25.0, 37.4, 4], [31.4, 344.2, 10], [35.4, 84.9, 2], [122.6, 166.7, 6], [178.6, 88.6, 2], [305.4, 436.0, 6], [558.2, 794.5, 2]], "BEB_cross_section_Å²": {"10 eV": 0.0291, "12 eV": 0.412, "15 eV": 1.37, "20 eV": 4.26, "30 eV": 8.47, "50 eV": 12.2, "70 eV": 13.1, "100 eV": 13.0, "200 eV": 10.6, "500 eV": 6.5, "1000 eV": 4.04}, "its_peak": {"eV": 80, "Å²": 13.2}, "BEB_rate_coefficient_for_Maxwellian_electrons_m³_per_s": {"kT = 2 eV": {"value": 2.4e-16, "with_the_methods'_highest_and_lowest_ionisation_energies": [2.3e-16, 2.9e-16]}, "kT = 3 eV": {"value": 2.1e-15, "with_the_methods'_highest_and_lowest_ionisation_energies": [2.1e-15, 2.3e-15]}, "kT = 5 eV": {"value": 1.5e-14, "with_the_methods'_highest_and_lowest_ionisation_energies": [1.5e-14, 1.6e-14]}, "kT = 10 eV": {"value": 8.4e-14, "with_the_methods'_highest_and_lowest_ionisation_energies": [8.3e-14, 8.6e-14]}}, "on_G₀W₀'s_levels": {"G₀W₀_levels_[binding_eV,kinetic_eV,electrons,make-up]": [[10.0, 52.1, 2, "41% C 2p, 39% O 2p"], [10.1, 55.5, 2, "70% O 2p"], [10.6, 44.0, 2, "47% C 2p, 26% O 2p"], [12.7, 41.9, 2, "50% C 2p"], [14.1, 27.3, 8, "58% C 2p, 36% H 1s"], [14.7, 38.1, 2, "44% C 2p, 26% O 2p"], [15.0, 32.0, 2, "50% C 2p, 25% H 1s"], [15.8, 40.5, 2, "35% O 2p, 35% C 2p"], [21.5, 57.2, 2, "36% C 2s, 33% H 1s"], [22.0, 46.9, 2, "48% C 2s, 36% H 1s"], [22.2, 51.7, 2, "47% C 2s, 36% H 1s"], [25.8, 340.4, 10, "96% Ga 3d"], [29.9, 76.1, 2, "63% O 2s"], [104.8, 165.6, 6, "100% Ga 3p", "DFT's"], [155.6, 87.9, 2, "99% Ga 3s", "DFT's"], [279.5, 435.6, 6, "99% C 1s", "DFT's"], [521.9, 793.9, 2, "100% O 1s", "DFT's"]], "BEB_cross_section_Å²": {"10 eV": 0.00191, "12 eV": 0.517, "15 eV": 1.75, "20 eV": 5.0, "30 eV": 9.58, "50 eV": 13.5, "70 eV": 14.4, "100 eV": 14.2, "200 eV": 11.6, "500 eV": 7.13, "1000 eV": 4.44}, "its_peak": {"eV": 78, "Å²": 14.5}, "BEB_rate_coefficient_for_Maxwellian_electrons_m³_per_s": {"kT = 2 eV": 3e-16, "kT = 3 eV": 2.6e-15, "kT = 5 eV": 1.8e-14, "kT = 10 eV": 9.6e-14}, "agreement": "Its first level, at 9.98 eV, is 3% above ωB97M-V's vertical ionisation energy. Its peak is 10% above that on Hartree–Fock's levels, and its rate at kT = 3 eV is 20% above theirs."}, "in_ωB97M-V": {"dipole_moment_D": 1.66, "mean_polarisability_Å³": 10.7}, "atoms_in_ωB97X-D3(BJ)_Å": "Ga 0.000 0.000 0.000; C 1.296 -0.974 1.091; H 2.242 -0.414 1.167; H 0.920 -1.118 2.116; H 1.506 -1.960 0.652; C -0.789 1.781 0.244; H -0.550 2.431 -0.613; H -0.421 2.268 1.160; H -1.887 1.712 0.306; C -1.445 -0.415 -2.397; O -0.530 -0.917 -1.453; H -0.983 -0.384 -3.400; H -2.334 -1.070 -2.459; H -1.800 0.607 -2.161", "run_times": ["ωB97X-D3(BJ) relaxations of a neutral species, with its vibrations, and its single points in four functionals and with spin–orbit coupling, and its ions at that structure, its Hartree–Fock orbitals and its dipole in small fields, in PySCF (14 atoms): 711 s on 4 vCPUs (AMD EPYC).", "ωB97X-D3(BJ) single points of a neutral and its cation, with the neutral's Hartree–Fock orbitals and G0W0 levels, in PySCF (14 atoms): 93 s on 4 vCPUs (AMD EPYC)."]}